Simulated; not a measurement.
{"formula": "Gd3(SeO3)4F", "space_group": "P6_3mc", "property": "piezoelectric response", "method": {"name": "r²SCAN, from the Berry phases and stresses of strained cells, the Born charges and the vibrations at Γ, at 0 K", "program": "dft", "known_error": "In our tests of r²SCAN on three crystals like wurtzite, d₃₃ was 2 to 20% from the measured one, and a soft crystal's coefficients, or those whose electrons' and atoms' parts largely cancel, can be much further off; none of those tests was on a magnet."}, "notes": ["The remaining notes are on the crystal's structure and ground state.", "The gap in r²SCAN is typically 20 to 30% too narrow, by our tests.", "r²SCAN can choose the wrong magnetic order, or give one to a crystal that really has none."], "caution": "Some of these results are doubtful; see the notes after them.", "values": {"largest_longitudinal_e_C_per_m2": null, "largest_longitudinal_d_pC_per_N": null, "largest_shear_d_pC_per_N": null, "size_of_hydrostatic_d_pC_per_N": null, "largest_longitudinal_g_mV_m_per_N": null, "largest_thickness_coupling_k2_percent": null, "largest_shear_thickness_coupling_k2_percent": null, "largest_clamped_film_e31f_C_per_m2": null, "largest_harvesting_figure_GPa": null, "e_C_per_m2": null, "d_pC_per_N": null}, "structure": {"cell": {"a": 10.463, "c": 6.916}, "sites": [["Gd", "6c", 0.4624, 0.5376, 0], ["Se", "2b", "1/3", "2/3", 0.4334], ["Se", "6c", 0.1556, 0.8444, 0.769], ["O", "6c", 0.1831, 0.8169, 0.004], ["O", "6c", 0.4177, 0.5823, 0.3224], ["O", "12d", 0.0821, 0.4156, 0.697], ["F", "2b", "1/3", "2/3", 0.9517]], "relaxed_in": "r²SCAN", "starting_structure": "a calculated one from the Materials Project"}, "ground_state": {"method": "r²SCAN", "program": "dft", "energy_above_hull_meV_per_atom": 0, "magnetic_order": "ferromagnetic", "kind_of_order_is_decided_in_this_method": false}, "notes_on_the_results": {"notes": ["No reliable coefficients were found. The lowest vibration at Γ has a frequency of 12i cm⁻¹, which is within its error of zero, so the calculation can't tell whether the crystal would distort. That vibration's kinetic energy is 39% Gd, 36% Se and 24% O.", "The remaining notes are on the crystal's structure and ground state.", "The magnetic order is undecided, since the lowest states are too close to rank with confidence."]}, "run_times": {"this_property": ["r²SCAN finite-difference Γ-point phonons with their ground state (40 atoms, 36 k-points, spin-polarised): 22 min on 16 vCPUs (AMD EPYC).", "r²SCAN single point with Berry-phase polarisation, 27 runs (40 atoms, 36 k-points, spin-polarised): 36 to 70 s each on 16 vCPUs (AMD EPYC), summing to 26 min.", "HSE06 single point (40 atoms, 12 k-points, spin-polarised): 2.3 min on 16 vCPUs (AMD EPYC).", "HSE06 DFPT permittivity and Born charges with their ground state (40 atoms, 12 k-points, further k-points of its own for the field's response, spin-polarised): 14 min on 32 vCPUs (AMD EPYC).", "Together these used 21 vCPU-hours."]}}